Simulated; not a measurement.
{"formula": "KCa12Si4O18(SO4)2F", "space_group": "R-3m", "property": "Bader charges", "method": {"name": "r²SCAN, with Bader's analysis of the density", "program": "our DFT code", "known_error": "In our tests on over 100 crystals, our DFT code's and VASP's mean charges of an element differed by 0.01 e in the median, and by about 0.3 e at most, in perchlorates, where our DFT code's match a calculation with all the electrons."}, "notes": ["Sites are numbered by element in the order of the structure's list, and are given only where an element's atoms differ by 0.05 e or more.", "A Bader charge is not an oxidation state: in a salt it's usually smaller, and in an alloy it also counts how the atoms share the space.", "Our own script averages the atoms' charges, and gives any maximum of the density on a bond between two like atoms of a non-metal or metalloid to those atoms.", "The remaining notes are on the crystal's structure and ground state.", "The gap in r²SCAN is typically 20 to 30% too narrow, by our tests."], "structure": {"cell": {"a": 7.178, "c": 40.998}, "sites": [["K", "3a", 0, 0, 0], ["Ca", "18h", 0.1544, 0.8456, 0.5337], ["Ca", "18h", 0.1575, 0.8425, 0.3982], ["Si", "6c", 0, 0, 0.0828], ["Si", "6c", 0, 0, 0.2041], ["S", "6c", 0, 0, 0.3233], ["O", "6c", 0, 0, 0.1232], ["O", "6c", 0, 0, 0.2446], ["O", "6c", 0, 0, 0.3597], ["O", "6c", 0, 0, 0.4318], ["O", "18h", 0.1119, 0.8881, 0.6891], ["O", "18h", 0.1256, 0.8744, 0.1921], ["O", "18h", 0.1263, 0.8737, 0.0727], ["F", "3b", 0, 0, 0.5]], "relaxed_in": "r²SCAN", "starting_structure": "a measured one from the Crystallography Open Database"}, "values": {"mean_charges_e": {"K": 0.91, "Ca": 1.61, "Si": 3.3, "S": 4.06, "O": -1.56, "F": -0.85}, "charges_of_unlike_sites_e": {"O1": -1.61, "O2": -1.64, "O3": -1.46, "O4": -1.49, "O5": -1.45, "O6": -1.63, "O7": -1.63}, "mean_basin_volumes_Å3": {"K": 20.3, "Ca": 11.8, "Si": 2.8, "S": 3.5, "O": 16.1, "F": 10.7}}, "ground_state": {"method": "r²SCAN", "program": "our DFT code", "energy_above_hull_meV_per_atom": 0, "magnetic_order": "none"}, "run_times": {"this_property": ["Our DFT code, r²SCAN single point with Bader charges (46 atoms, 81 k-points): 20 s on 16 vCPUs (AMD EPYC)."]}}